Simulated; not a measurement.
{"formula": "NdGaO3", "space_group": "Pnma", "property": "the optical frequencies, with the atoms that move in each", "method": {"name": "lattice dynamics at Γ, starting from the crystal as relaxed in r²SCAN+rVV10", "program": "our DFT code", "run_in": "r²SCAN+rVV10", "as_run": ["Our DFT code calculated the vibrations at Γ from displacements in r²SCAN+rVV10, for the relaxed crystal."], "in_general": "The harmonic frequencies at the zone centre of the primitive cell are calculated in the ground state's own method and magnetic order, for a metal or an insulator. They leave out the longitudinal shift, anharmonicity and the rest of the zone, so they can't show that a crystal is stable. Against 15 or more crystals' measurements, r²SCAN's and HSE06's highest frequency was typically 2 or 3% off, more if soft. Our DFT code gives the force constants, or VASP the forces on displaced atoms, from which our own scripts take them. The scripts impose the crystal's symmetry and the acoustic sum rule, and find the modes.", "caveats": ["Our PAW files hold the 4f electrons of Nd in the core, as those of a trivalent ion, so its 4f moments and levels are left out unless a method treats that shell by name."]}, "notes": ["Our DFT code calculated the vibrations at Γ from displacements in r²SCAN+rVV10, for the relaxed crystal."], "values": {"lowest_optical_vibration_at_Γ_in_cm⁻¹": 96, "highest_vibration_at_Γ_without_the_longitudinal_shift_in_cm⁻¹": 707}, "structure": {"cell": {"a": 5.491, "b": 7.699, "c": 5.423}, "sites": [["Nd", "4c", 0.0428, 0.25, 0.4898], ["Ga", "4a", 0, 0, 0], ["O", "4c", 0.4835, 0.25, 0.5793], ["O", "8d", 0.2126, 0.5425, 0.7133]], "relaxed_in": "r²SCAN+rVV10", "starting_structure": "a measured one from the Crystallography Open Database"}, "notes_on_the_results": {"notes": ["Optical vibrations at Γ in cm⁻¹, each with the element that has the largest share of its kinetic energy: 96 (89% Nd), 97 (91% Nd), 113 (98% Nd), 120 (79% Nd), 123 (77% Nd), 150 (99% Nd), 152 (89% Nd), 157 (100% Nd), 168 (79% Ga), 172 (76% Ga), 174 (91% Nd), 180 (42% Nd), 181 (43% Ga), 183 (41% Ga), 197 (95% Ga), 202 (99% O), 231 (100% O), 231 (83% O), 245 (73% Ga), 260 (71% Ga), 274 (57% O), 277 (60% Ga), 285 (63% O), 287 (70% O), 297 (72% Ga), 298 (100% O), 300 (60% Ga), 301 (66% Ga), 308 (72% Ga), 321 (65% O), 341 (99% O), 346 (97% O), 354 (84% O), 357 (74% O), 362 (95% O), 367 (90% O), 376 (98% O), 385 (88% O), 414 (100% O), 416 (100% O), 420 (100% O), 438 (90% O), 455 (99% O), 461 (96% O), 467 (100% O), 479 (100% O), 527 (100% O), 537 (87% O), 559 (96% O), 565 (96% O), 577 (97% O), 588 (97% O), 591 (97% O), 610 (98% O), 633 (98% O), 681 (100% O), 707 (100% O). In a polar crystal these are the transverse frequencies.", "Each element's frequency in cm⁻¹, if one of its atoms moved in every primitive cell, all in step, with the other atoms held, as a root mean square over sites and directions: Nd 154, Ga 261 and O 441. The root mean square of all the frequencies at Γ, with the three acoustic ones as zero, is 367 cm⁻¹."]}, "run_times": {"this_calculation": ["Our DFT code, r²SCAN+rVV10 finite-difference Γ-point phonons with their ground state (20 atoms, 36 k-points): 5.6 min on 16 vCPUs (Intel Xeon)."]}}